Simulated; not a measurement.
{"formula": "Mg4CoZn", "space_group": "I4/mcm", "property": "magnetocrystalline anisotropy and orbital moments", "method": {"name": "r²SCAN with spin–orbit coupling, in the projected form, by second variation, summed by tetrahedra", "program": "dft", "known_error": "On 20 ferromagnetic metals in our tests, given their measured structures and orders, it had the measured easy direction for 16 and the anisotropy constant within a factor of two for 10, but another order can reverse its sign. r²SCAN has no unique form for spins that can tilt. On 60 random magnets with small cells, in the DFT code but with smearing, older PAW data and coarser k-meshes, the spin–orbit part in its multicollinear form, which we trust less, differed from the projected form's by a median of 21%, and had the other sign for 6. In the projected form, second variation came within 10% of self-consistent runs for 56 of the 58 of those that had both."}, "notes": ["In the calculated order, spins are opposed in all of the Co–Co pairs at 4.50 Å and in none at 5.52 Å. The real crystal's pattern can be another.", "The anisotropy is for 0 K, and includes the dipolar energy. We haven't tested the orbital moments against measurements.", "The remaining notes are on the crystal's structure and ground state.", "r²SCAN puts the magnetic metals Cr, Fe and Co too low in energy beside many of their compounds, so one that has been made can seem unstable, most of all where that element is among its competing phases.", "r²SCAN can give a metal moments that are too large, or that the real one lacks, and can choose the wrong order."], "structure": {"cell": {"a": 6.367, "c": 11.038}, "sites": [["Mg", "16l", 0.1744, 0.6744, 0.1365], ["Co", "4a", 0, 0, 0.25], ["Zn", "4c", 0, 0, 0]], "relaxed_in": "r²SCAN", "starting_structure": "a calculated one from the Alexandria database"}, "values": {"anisotropy_constant_MJ_per_m3": -0.21, "anisotropy_energy_meV_per_magnetic_atom": -0.15, "easy_plane_at_right_angles_to": "c", "direction_is_clear_of_the_k_point_error": true, "orbital_moments_μB": {"spins along c": {"Co": 0.085}, "spins along a": {"Co": 0.085}}}, "ground_state": {"method": "r²SCAN", "program": "dft", "energy_above_hull_meV_per_atom": 115, "magnetic_order": "antiferromagnetic"}, "notes_on_the_results": {"notes": ["Spin–orbit coupling is added to the collinear state by second variation. In r²SCAN the spin moments within atomic spheres are Co ±1.45 μB.", "The spins lie in the plane at right angles to c. Along c they cost 0.148 meV per magnetic atom more, so K = −0.212 MJ/m³, to within about 0.022 from the k-points and how they are summed.", "In meV per magnetic atom, the energy along a less that along c is made of −0.134 from spin–orbit coupling in second variation with smearing, −0.019 from removing the smearing and +0.004 from the dipolar fields between the atoms (without a sample's shape). Half the change in each element's spin–orbit energy is Mg +0.003, Co −0.065, Zn −0.072. That splits what two elements cause together equally between them, and would add up to the first part if second order were exact.", "Orbital moments are means over a site's atoms, projected on orthogonalised (Löwdin) atomic orbitals, in second variation, and positive where parallel to the atom's spin.", "The dipolar part is summed over the spin density of the run without spin–orbit coupling. It leaves out each atom's field on itself, taking an atom to be all the points that lie nearest to it. With touching spheres as the atoms, it would be +0.005 meV per magnetic atom, in place of +0.004.", "In its projected form, r²SCAN sees the spin density only along the direction that is being tested, so a tilt of the spins away from that direction has no exchange field.", "The finest k-mesh has 864 points. The directions' energies are summed on it by tetrahedra, which have no smearing but converge more slowly with the k-mesh. The density, the spin and orbital moments and the elements' shares have a Gaussian smearing of 0.1 eV. The PAW data and the cutoff, of 561 eV, are the defaults of the DFT code."]}, "run_times": {"this_property": ["r²SCAN single point (24 atoms, 108 k-points, spin-polarised): 21 s on 8 vCPUs (Intel Xeon).", "NumPy and SciPy, dipolar sum over the spin density: 8 s on 8 vCPUs (Intel Xeon).", "r²SCAN single point with force-theorem magnetic anisotropy, continued from the converged state (24 atoms, 108 k-points, 864-point k-mesh for the non-self-consistent bands, spin-polarised): 5.8 min on 8 vCPUs (Intel Xeon).", "Together these used 50 vCPU-minutes."]}}